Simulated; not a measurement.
{"formula": "K2U3O8(SeO3)2", "space_group": "P-1", "property": "electric field gradients and quadrupole couplings", "method": {"name": "r²SCAN", "program": "dft", "known_error": "In our tests on 74 crystals, 83 quadrupole couplings of various elements lay typically 10% from the measured ones, and within 25% four times in five, though small ones can be far off."}, "notes": ["The gradients are for atoms at rest. Vzz is the tensor's principal value of largest size. A coupling is the size of eQVzz/h, for the isotope's tabulated quadrupole moment Q (Stone, IAEA, INDC(NDS)-0833, 2021). A site's number counts its element's sites in the structure's order. The gradients are calculated with harder PAW data than usual, which can change the gradients at elements other than U by about a tenth.", "Spin–orbit coupling is left out, which can move the gradients at and beside U. In our tests it moved some heavy elements' by next to nothing, and Bi's in Bi₂Se₃ by over half.", "The remaining notes are on the crystal's structure and ground state.", "Where empty 5f levels set the gap, that in r²SCAN can be far narrower than a hybrid functional's, and we haven't tested it against measurement.", "With spin–orbit coupling a gap in r²SCAN is usually too narrow, so it needn't be nearer the real one than the gap without."], "caution": "Some of these results are doubtful; see the notes after them.", "values": {"sites": {"K": {"Vzz_1e21_V_per_m2": -0.36, "asymmetry": 0.49, "isotope": "39K", "quadrupole_coupling_size_MHz": 0.527, "highest_NQR_line_MHz": 0.274}, "U1": {"Vzz_1e21_V_per_m2": -78.5, "asymmetry": 0.88, "Vzz_axis": "at 88° to its shortest bond (to O)"}, "U2": {"Vzz_1e21_V_per_m2": 88.4, "asymmetry": 0.15, "Vzz_axis": "towards a neighbouring O"}, "Se": {"Vzz_1e21_V_per_m2": -35.4, "asymmetry": 0.12}, "O1": {"Vzz_1e21_V_per_m2": -1.34, "asymmetry": 0.71, "isotope": "17O", "quadrupole_coupling_size_MHz": 0.83, "highest_NQR_line_MHz": 0.23}, "O2": {"Vzz_1e21_V_per_m2": 13.0, "asymmetry": 0.19, "isotope": "17O", "quadrupole_coupling_size_MHz": 8.07, "highest_NQR_line_MHz": 2.4}, "O3": {"Vzz_1e21_V_per_m2": 12.7, "asymmetry": 0.15, "isotope": "17O", "quadrupole_coupling_size_MHz": 7.86, "highest_NQR_line_MHz": 2.35}, "O4": {"Vzz_1e21_V_per_m2": 13.5, "asymmetry": 0.28, "isotope": "17O", "quadrupole_coupling_size_MHz": 8.34, "highest_NQR_line_MHz": 2.46}, "O5": {"Vzz_1e21_V_per_m2": -3.23, "asymmetry": 0.56, "isotope": "17O", "quadrupole_coupling_size_MHz": 2.0, "highest_NQR_line_MHz": 0.568}, "O6": {"Vzz_1e21_V_per_m2": 1.21, "asymmetry": 0.26, "isotope": "17O", "quadrupole_coupling_size_MHz": 0.751, "highest_NQR_line_MHz": 0.222}, "O7": {"Vzz_1e21_V_per_m2": 0.89, "asymmetry": 0.18, "isotope": "17O", "quadrupole_coupling_size_MHz": 0.549, "highest_NQR_line_MHz": 0.164}}}, "structure": {"cell": {"a": 7.094, "b": 6.943, "c": 8.175, "alpha": 105.52, "beta": 103.64, "gamma": 100.49}, "sites": [["K", "2i", 0.2975, 0.6162, 0.1497], ["U", "1a", 0, 0, 0], ["U", "2i", 0.4035, 0.8231, 0.767], ["Se", "2i", 0.173, 0.3146, 0.4467], ["O", "2i", 0.0405, 0.2242, 0.9276], ["O", "2i", 0.0457, 0.7464, 0.7217], ["O", "2i", 0.265, 0.5686, 0.4758], ["O", "2i", 0.2898, 0.1967, 0.3045], ["O", "2i", 0.3147, 0.9754, 0.01], ["O", "2i", 0.3886, 0.0324, 0.677], ["O", "2i", 0.4139, 0.6022, 0.8445]], "relaxed_in": "r²SCAN", "starting_structure": "a guess, made by putting other elements into another crystal's structure, and relaxing or resizing it with learned potentials"}, "ground_state": {"method": "r²SCAN", "program": "dft", "energy_above_hull_meV_per_atom": 0, "magnetic_order": "none"}, "notes_on_the_results": {"notes": ["Where the asymmetry is near 1, Vzz's sign and axis say little."]}, "run_times": {"this_property": ["r²SCAN single point with electric field gradients (21 atoms, 120 k-points, 800 eV cutoff): 1.9 min on 16 vCPUs (Intel Xeon)."]}}